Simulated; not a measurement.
{"formula": "InAlP2", "space_group": "P-4m2", "property": "a dopant's or impurity's charge states, levels and formation energy", "of": {"defect": "interstitial Mn"}, "series": ["Guests between the atoms in InAlP2 (P-4m2)", "Mn between the atoms in different crystals"], "results": {"r²SCAN": {"method": {"name": "r²SCAN supercell at one k-point, searched from several starting structures in PBEsol, corrected for its size, and set against HSE06's band edges, with the energies of the states that are stable or nearly so from a larger supercell of 96 atoms", "program": "VASP 6.6.1 for the supercells and the alignment of the band edges, and our DFT code for the host's permittivities, gap in HSE06 and competing phases, with our own scripts for the search, the relaxations and the size correction", "known_error": "As it's run here, against 10 measured levels of interstitials (all in Si or Ge), this method was 0.08 eV off on average, or 7% of the gap (18% at worst), where guessing mid-gap is 27% off. Any that it didn't find in the gap (2) count as at its edge. That passed our mark. The tests of the method as it's run here weren't blind: the calculation, and our rules for which values count, were refined after results on those cases had been seen, though nothing was fitted to them. Formation energies were checked only for 8 interstitial 3d metals in Si, and were 0.43 eV (16%) from measured ones on average, and mostly too low.", "formation_energies": "They are VASP's, all shifted by under 0.01 eV, which is our DFT code's difference from it on single points at a charge of +2, each with its own elements. That is because VASP's PAW files here are lighter."}, "values": {"host_band_gap_in_HSE06_eV": 2.27, "stable_charges": [2, 1, 0], "transition_levels": [{"charges": "+2/+1", "above_valence_band_eV": 1.43, "below_conduction_band_eV": 0.84}, {"charges": "+1/0", "above_valence_band_eV": 1.96, "below_conduction_band_eV": 0.31}], "formation_energy_with_fermi_level_at_valence_band_top_eV": {"+3": 0.47, "+2": -0.47, "+1": 0.95, "0": 2.91, "-1": 5.26}, "formation_energy_with_fermi_level_in_mid_gap_eV": 1.79, "growth_for_these_energies": {"favours_the_defect": "most", "chemical_potentials_from_elements_at_0_K_eV": {"Mn": -0.58}, "in_equilibrium_with": ["the phases into which the crystal would decompose, in its place", "elemental In", "solid InP from the Materials Project", "solid Mn₂P (structure by analogy)"]}, "unpaired_electrons": {"+2": 5, "+1": 4, "0": 3}, "capture_of_a_carrier": {"charge_before": 1, "captures": "hole", "zero_phonon_line_eV": 1.42, "relaxation_energy_eV": 0.13, "mean_phonon_energy_meV": null, "huang_rhys_factor": null, "classical_barrier_to_nonradiative_capture_eV": null, "emission_peak_if_radiative_eV": 1.29, "emission_width_at_300_K_eV": 0.2}}, "bader_charges": {"method": "Bader's partition of r²SCAN's density in our DFT code, on VASP's structures and spins, in units of e. They are usually much smaller than formal charges.", "by_the_cell's_charge": {"+2": {"guest": 0.94, "nearest_neighbours": [{"element": "Al", "count": 3, "mean_charge": 2.2, "in_the_perfect_crystal": 2.2}, {"element": "P", "count": 4, "mean_charge": -1.62, "in_the_perfect_crystal": -1.58}]}, "+1": {"guest": 0.76, "nearest_neighbours": [{"element": "Al", "count": 4, "mean_charge": 2.2, "in_the_perfect_crystal": 2.2}, {"element": "P", "count": 4, "mean_charge": -1.66, "in_the_perfect_crystal": -1.58}]}, "0": {"guest": 0.58, "nearest_neighbours": [{"element": "In", "count": 1, "mean_charge": 0.78, "in_the_perfect_crystal": 0.97}, {"element": "P", "count": 4, "mean_charge": -1.68, "in_the_perfect_crystal": -1.58}]}}}, "second_code": {"method": "Our DFT code repeated the stable states in r²SCAN as single points on VASP's structures and spins, with its own PAW files and its own energies of the elements. It then searched each for a lower electronic state, with the spin free and the atoms held. The structures, the band edges, any change in a larger supercell and any hydrogen-like estimate are taken from the first calculation, so those aren't checked.", "levels_above_valence_band": {"(+2/+1)": {"VASP_eV": 1.43, "dft_eV": 1.42, "difference_as_percent_of_the_gap": -0.3}, "(+1/0)": {"VASP_eV": 1.96, "dft_eV": 1.95, "difference_as_percent_of_the_gap": -0.2}}, "formation_energy_from_the_elements_in_mid_gap": {"VASP_eV": 1.21, "dft_eV": 1.21, "difference_as_percent": -0.1}, "search_by_charge": {"+2": "It found no state more than 0.05 eV lower.", "+1": "It found no state more than 0.05 eV lower.", "0": "It found no state more than 0.05 eV lower."}}}, "HSE06": {"method": {"name": "HSE06 supercell at one k-point, with the atoms relaxed from where r²SCAN left them after a search in PBEsol, and corrected for its size, with r²SCAN's changes of energy in a larger supercell of 96 atoms", "program": "Our DFT code, after the semilocal runs in VASP 6.6.1, with our own scripts for the search, the relaxations and the size correction", "known_error": "As it's run here, against 9 measured levels of interstitials (all in Si or Ge), this method was 0.13 eV off on average, or 12% of the gap (28% at worst), where guessing mid-gap is 26% off. Any that it didn't find in the gap (2) count as at its edge. That missed our pass mark, since it lacked over a fifth of the levels. It gave no value for 1 more. The tests of the method as it's run here weren't blind: the calculation, and our rules for which values count, were refined after results on those cases had been seen, though nothing was fitted to them."}, "values": {"host_band_gap_eV": 2.27, "stable_charges": [2, 1, 0], "transition_levels": [{"charges": "+2/+1", "above_valence_band_eV": 1.55, "below_conduction_band_eV": 0.72}, {"charges": "+1/0", "above_valence_band_eV": 2.15, "below_conduction_band_eV": 0.11}], "capture_of_a_carrier": {"charge_before": 1, "captures": "hole", "zero_phonon_line_eV": 1.55, "relaxation_energy_eV": 0.13, "mean_phonon_energy_meV": null, "huang_rhys_factor": null, "classical_barrier_to_nonradiative_capture_eV": null, "emission_peak_if_radiative_eV": 1.42, "emission_width_at_300_K_eV": 0.19}}}, "DD-RSH-CAM": {"method": {"name": "DD-RSH-CAM supercell at one k-point, with the atoms relaxed from where r²SCAN left them after a search in PBEsol, and also from where the other hybrid did, and corrected for its size, with r²SCAN's changes of energy in a larger supercell of 96 atoms", "program": "Our DFT code, after the semilocal runs in VASP 6.6.1, with our own scripts for the search, the relaxations and the size correction", "known_error": "As it's run here, against 9 measured levels of interstitials (all in Si or Ge), this method was 0.23 eV off on average, or 20% of the gap (54% at worst), and mostly too high, where guessing mid-gap is 26% off. Any that it didn't find in the gap (2) count as at its edge. That missed our pass mark, since it lacked over a fifth of the levels. It gave no value for 1 more. The tests of the method as it's run here weren't blind: the calculation, and our rules for which values count, were refined after results on those cases had been seen, though nothing was fitted to them."}, "values": {"stable_charges": null, "transition_levels": null}}}, "agreement": "The functionals r²SCAN and HSE06 agree that this defect can turn positive (a donor level), and that it is stable at a charge of +2, +1 and 0. A level counts here however deep it is, and needn't dope the crystal. The defect has no settled list of charges in DD-RSH-CAM. Of the levels that can be compared, (+1/0) differs most: r²SCAN and HSE06 put it 86% and 95% of the way up their gaps, and differ by 9% of the gap. Levels that aren't settled in DD-RSH-CAM are left out of this comparison, and may differ more. These results aren't independent: the hybrids start from r²SCAN's structures and spins, or from each other's, and try no other charge, and r²SCAN takes HSE06's band edges.", "formation_energy_from_the_elements_in_mid_gap": {"about": "The guest comes from its element at 0 K, and any atom that it replaces returns to its own, so no compound limits their chemical potentials. The Fermi level is in the middle of HSE06's gap, and each method has its own lowest charge there. The elements have r²SCAN's structures and magnetic orders in each method, but for weak moments and moves worth under 0.05 eV, and any change that r²SCAN found in a larger supercell is added in each. Unless it's noted otherwise, the r²SCAN and rev-vdW-DF2 values are VASP's, shifted by our DFT code's difference from it on single points in r²SCAN. The HSE06 value comes from the same code and supercells as its levels, with no dispersion forces. The rev-vdW-DF2 value comes from single points in VASP on r²SCAN's structures and spins, at each charge within 0.5 eV of the lowest in r²SCAN. HSE06's and rev-vdW-DF2's formation energies haven't been checked against measurements. The charge in mid-gap is +2 in r²SCAN, +2 in HSE06, +1 in rev-vdW-DF2. HSE06's value rests on elemental Mn, and a hybrid is poorly suited to a magnetic metal.", "r²SCAN": {"program": "VASP, shifted towards our DFT code", "charge": 2, "energy_eV": 1.21}, "HSE06": {"program": "our DFT code", "charge": 2, "energy_eV": 0.78, "by_charge_with_fermi_level_at_valence_band_top_eV": {"+2": -1.49, "+1": 0.06, "0": 2.21}}, "rev-vdW-DF2": {"program": "VASP, shifted towards our DFT code", "charge": 1, "energy_eV": 1.85}, "agreement": {"on_the_sign": "they agree", "spread_eV": 1.07, "spread_as_percent_of_the_mean_size": 84}}, "explaining_quantities": {"about": "These are for the first supercell, and the charges that came out stable, except those whose energy is only an estimate. Each functional relaxes from the last one's structure, and stops once it's predicted to gain under 8 meV more (16 in r²SCAN, after its first step), so distances may be a few hundredths of an Å off its own minimum, or still the last one's. One k-point can split bonds that should be equal, by as much as 6% for a soft centre in a narrow gap, and so a splitting of that size doesn't show a real distortion. A guest's move off its site may be false too. Orbitals are Kohn–Sham ones at the supercell's one k-point, which misses the band edges, and count from that functional's own valence-band top with no correction for the cell's charge, so they aren't transition levels. The nearest atoms needn't all be bonded.", "host_band_edges_on_r²SCAN's_structure_with_the_mean_potentials_aligned": {"r²SCAN": {"valence_band_top_eV": 0.0, "conduction_band_bottom_eV": 1.92}, "HSE06": {"valence_band_top_eV": -0.27, "conduction_band_bottom_eV": 2.0}}, "host_static_permittivity_in_r²SCAN_principal_values": [10.9, 10.9, 11.0], "r²SCAN": {"moments_and_shares": "within VASP's atomic spheres", "by_charge": {"+2": {"nearest_atoms_Å": {"P": [2.41, 2.41, 2.41, 2.42], "Al": [2.93, 2.93, 2.93, 2.94], "In": [2.99, 2.99]}, "largest_move_of_a_host_atom_Å": 0.15, "the_cell's_moment_μB": 5, "moment_on_the_guest_μB": 3.99, "highest_filled_orbital": {"eV": -0.38, "percent_on_the_guest": 20}, "lowest_empty_orbital": {"eV": 1.5, "percent_on_the_guest": 62}}, "+1": {"nearest_atoms_Å": {"P": [2.4, 2.41, 2.42, 2.42], "Al": [2.89, 2.89, 2.92, 2.92], "In": [2.94, 2.97]}, "largest_move_of_a_host_atom_Å": 0.11, "the_cell's_moment_μB": 4, "moment_on_the_guest_μB": 3.61, "highest_filled_orbital": {"eV": 1.46, "percent_on_the_guest": 62}, "lowest_empty_orbital": {"eV": 2.0, "percent_on_the_guest": 64}}, "0": {"nearest_atoms_Å": {"P": [2.3, 2.31, 2.59, 2.63], "In": [2.56]}, "largest_move_of_a_host_atom_Å": 0.19, "the_cell's_moment_μB": 3, "moment_on_the_guest_μB": 3.15, "highest_filled_orbital": {"eV": 1.66, "percent_on_the_guest": 65}, "lowest_empty_orbital": {"eV": 2.16, "percent_on_the_guest": 11}}}}, "HSE06": {"moments_and_shares": "Hirshfeld's and Voronoi's, in our DFT code", "by_charge": {"+2": {"nearest_atoms_Å": {"P": [2.42, 2.43, 2.43, 2.43], "Al": [2.93, 2.93, 2.94, 2.94], "In": [2.99, 3.0]}, "largest_move_of_a_host_atom_Å": 0.15, "the_cell's_moment_μB": 5, "moment_on_the_guest_μB": 4.16, "highest_filled_orbital": {"eV": -0.49, "percent_on_the_guest": 3}, "lowest_empty_orbital": {"eV": 2.09, "percent_on_the_guest": 22}}, "+1": {"nearest_atoms_Å": {"P": [2.42, 2.42, 2.43, 2.43], "Al": [2.89, 2.9, 2.92, 2.92], "In": [2.95, 2.97]}, "largest_move_of_a_host_atom_Å": 0.11, "the_cell's_moment_μB": 4, "moment_on_the_guest_μB": 3.77, "highest_filled_orbital": {"eV": 1.6, "percent_on_the_guest": 34}, "lowest_empty_orbital": {"eV": 2.49, "percent_on_the_guest": 4}}, "0": {"nearest_atoms_Å": {"P": [2.31, 2.32, 2.61, 2.64], "In": [2.57]}, "largest_move_of_a_host_atom_Å": 0.21, "the_cell's_moment_μB": 3, "moment_on_the_guest_μB": 3.53, "highest_filled_orbital": {"eV": 2.0, "percent_on_the_guest": 22}, "lowest_empty_orbital": {"eV": 2.53, "percent_on_the_guest": 3}}}}, "DD-RSH-CAM": {"moments_and_shares": "Hirshfeld's and Voronoi's, in our DFT code", "by_charge": {"+2": {"is_settled": false, "nearest_atoms_Å": {"P": [2.45, 2.45, 2.45, 2.46], "Al": [2.93, 2.93, 2.94, 2.94], "In": [3.0, 3.0]}, "largest_move_of_a_host_atom_Å": 0.16, "the_cell's_moment_μB": 5, "moment_on_the_guest_μB": 4.4, "highest_filled_orbital": {"eV": -0.5, "percent_on_the_guest": 0}, "lowest_empty_orbital": {"eV": 2.36, "percent_on_the_guest": 9}}, "+1": {"is_settled": false, "nearest_atoms_Å": {"P": [2.44, 2.45, 2.45, 2.46], "Al": [2.91, 2.92, 2.93, 2.94], "In": [2.98, 2.99]}, "largest_move_of_a_host_atom_Å": 0.15, "the_cell's_moment_μB": 4, "moment_on_the_guest_μB": 4.29, "highest_filled_orbital": {"eV": 1.9, "percent_on_the_guest": 10}, "lowest_empty_orbital": {"eV": 2.56, "percent_on_the_guest": 4}}}}}, "structure": {"host": {"relaxed_in": "r²SCAN", "relaxed_by": "our DFT code", "cell": {"a": 4.016, "c": 5.694}, "sites": [["In", "1a", 0, 0, 0], ["Al", "1c", 0.5, 0.5, 0.5], ["P", "2g", 0, 0.5, 0.2724]], "starting_structure": "a calculated one, made by putting other elements into a structure from the Materials Project or the Crystallography Open Database and relaxing it with the learned potential PET-OMat"}, "defect_in_r²SCAN": {"supercell_vectors_Å": [[-4.016, -8.033, -5.694], [4.016, -8.033, 5.694], [-8.033, 4.016, 5.694]], "the_16_nearest_atoms_from_the_guest_by_charge_Å": {"+2": [["P", 0.0, 2.02, -1.3], ["P", -2.03, -0.01, 1.31], ["P", 0.0, -2.03, -1.3], ["P", 2.03, 0.0, 1.31], ["Al", 2.08, 2.06, 0.0], ["Al", 2.07, -2.07, 0.0], ["Al", -2.08, 2.07, 0.01], ["Al", -2.08, -2.08, 0.01], ["In", 0.0, -0.01, -2.99], ["In", 0.0, 0.0, 2.99], ["P", -2.01, 4.02, 1.32], ["P", -4.03, 2.0, -1.32], ["P", 2.0, 4.03, 1.3], ["P", 4.04, -2.0, -1.29], ["P", -4.03, -2.01, -1.3], ["P", 4.04, 2.01, -1.3]], "+1": [["P", -0.02, -2.03, -1.28], ["P", -0.02, 2.04, -1.29], ["P", 2.03, 0.0, 1.31], ["P", -2.04, 0.0, 1.31], ["Al", 2.04, -2.04, 0.02], ["Al", 2.04, 2.05, 0.0], ["Al", -2.07, -2.06, 0.02], ["Al", -2.07, 2.06, 0.02], ["In", -0.02, 0.0, -2.94], ["In", 0.0, 0.01, 2.97], ["P", 4.03, -1.99, -1.27], ["P", 1.98, -4.03, 1.3], ["P", 1.99, 4.03, 1.31], ["P", 4.02, 2.02, -1.28], ["P", -4.04, 2.01, -1.3], ["P", -4.04, -2.01, -1.29]], "0": [["P", -0.04, -2.16, -0.76], ["P", -0.04, 2.18, -0.78], ["In", -0.05, 0.01, -2.56], ["P", 1.93, 0.02, 1.72], ["P", -1.99, 0.02, 1.72], ["Al", 2.0, -2.03, 0.45], ["Al", 1.99, 2.06, 0.45], ["Al", -2.06, -2.04, 0.47], ["Al", -2.06, 2.07, 0.47], ["In", -0.02, 0.02, 3.37], ["P", 2.0, 0.01, -4.0], ["P", -2.09, 0.01, -4.03], ["P", 4.0, -1.99, -0.84], ["P", 3.99, 2.04, -0.84], ["P", -4.04, -1.99, -0.84], ["P", -4.04, 2.02, -0.86]]}}}, "notes": {"on all the methods": ["Charges from +5 to −1 were calculated, in a supercell of 48 atoms whose images lie 10.6 Å apart. There, at one mean-value k-point, away from Γ, VASP relaxed 168 defect structures with PBEsol, and then, with r²SCAN, the best at each charge that the defect held. A relaxation stops, often at its first step in the second functional, once it is predicted to gain under 4 meV more in the first or 8 meV in the second (16 after its first step), and that gain is counted. One that runs out of steps may have up to 50 meV left. The size correction (after Kumagai and Oba) uses a static permittivity of 10.9 to 11.0 by axis. Of the structures in PBEsol, 96 began from random places, at charges of +2, +1, 0 and −1. An earlier best structure at each such charge was also relaxed further in PBEsol, towards a tolerance of 0.2 meV. Where PBEsol left other forms near the best there, the lowest few were relaxed in r²SCAN too. Last, four in PBEsol began from the best structure of a nearby charge. That stage, with its finds carried to nearby charges, lowered the first supercell's own state by 0.21 eV at +1 and 0.10 eV at −1. Since the first supercell's size can decide between close structures, one more of them, at a charge of 0, was relaxed in r²SCAN in a larger one too. No clearly lower state came of that.", "Only its likeliest places and some random ones were calculated, so a lower one may have been missed.", "A guest that takes a host atom's site, and leaves that atom between the others, can count as this defect too, but the search often misses such forms. The values aren't compared with those of the two as separate defects, which may cost less.", "Every value leaves out spin–orbit coupling, which in r²SCAN narrows the host's gap by 0.05 eV (3%).", "The host was relaxed with its symmetry kept. On a coarser k-mesh that both codes took, VASP's gap with the supercell's PAW files differs from our DFT code's in HSE06 by +0.003 eV (+0.1%), and in DD-RSH-CAM by +0.011 eV (+0.5%).", "DD-RSH-CAM's share of exact exchange comes from the electronic permittivity in r²SCAN, and wasn't made self-consistent. Fitted to the screening in the random-phase approximation on r²SCAN's bands, its inverse range is 1.22 Å⁻¹.", "The search can still miss a lower structure. In 91 settled defects of a random sample, twelve further random starting structures at each charge that they held lowered the least energy at some Fermi level by over 0.1 eV in 11, in r²SCAN's first supercell. The median of those falls was 0.4 eV (17% of the gap), and the largest 1.9 eV. Counting unstable charges too, 27 of 424 states fell by over 0.1 eV. This record's search had one more round than was tested there, and how often that still misses a structure wasn't measured.", "At a charge of +1 and −1, the search's last stage replaced its earlier state, for a gain of under 0.5 eV. That earlier state could still be the lower in a larger supercell or a hybrid.", "To scale any error here, 0.1 eV is 4.4% of this crystal's gap in HSE06. The tests and other runs of ours that the methods' notes cite mostly used earlier builds of the programs."], "on r²SCAN": ["Aligned by the mean electrostatic potential, HSE06's valence-band top lies 0.27 eV below r²SCAN's, and its conduction-band bottom 0.08 eV above r²SCAN's, whose gap is 1.92 eV with the supercell's settings. Unless it is said below, a deep level stays put while those edges move, so its depth changes by that edge's shift.", "With r²SCAN, VASP also relaxed the states that are stable or nearly so in a larger supercell, of 96 atoms whose images lie 13.9 Å apart, and corrected them likewise. That changed their energies by +0.01 eV at +2, +0.08 eV at +1, +0.13 eV at 0 and 0.00 eV at −1. The results include those changes, while the structures and the relaxation that follows a capture are the first cell's. Any other charge takes the change of the nearest one that was repeated. Counting from the valence-band top, the first cell alone gave (+2/+1) at 1.35 eV; (+1/0) at 1.91 eV.", "No negative state was found to be stable in the gap (though the crossing (0/−1) lies only 0.09 eV inside the conduction band).", "At a charge of +2, with five unpaired electrons and 92% of the atoms' spin on one Mn, it has 4 P at 2.41 Å and 3 Al at 2.93 Å. At a charge of +1, with four unpaired electrons and 94% of the atoms' spin on one Mn, it has 4 P at 2.41 Å and 4 Al at 2.89 to 2.92 Å. At a charge of 0, with three unpaired electrons and 93% of the atoms' spin on one Mn, it has 4 P at 2.30 to 2.63 Å and 1 In at 2.56 Å.", "These energies put the crystal 14 meV per atom above its competing phases of other formulas, which is within the functional's error, so it is taken as level with them, which narrows the chemical potentials' range or fixes them. From its element at 0 K, whatever else that would form, it costs 0.58 eV less.", "At a charge of +1 the defect can capture a hole from the valence-band top, which frees 1.42 eV. The atoms then move, by 1.2 amu^½ Å in mass-weighted distance, and give 0.13 eV to phonons, so the emission peaks at 1.29 eV. Of that relaxation, 0.08 eV is the correction for the cell's size, mostly for the ions' polarisation beyond it. The motion and its forces are only those within the cell. They relax too little within the cell for the phonons' energy to be told from noise, but by a classical estimate the band is 0.20 eV wide at half its height at 300 K. As it came, that energy is 34 meV, for a Huang–Rhys factor of 3.9, which is only for information. The two states' parabolas cross 3.1 eV up, which is the classical barrier to capture without light. Any error in HSE06's gap passes into these energies. This isn't the light of a transition within Mn's own d or f shells, which wasn't calculated. With so little relaxation the barrier can't be told from noise either. In our tests of an earlier version of this method in GaN, emission peaks were 0.15 to 0.9 eV too low, or 4 to 26% of its gap.", "Where Mn has a partly filled d or f shell, its levels are less sure, since r²SCAN misplaces such a shell.", "With the Fermi level at the valence-band top, the formation energy is 3.22 eV at a charge of +5 and 1.64 eV at +4. By these runs those charges are never stable, and in a larger cell the defect may not keep them.", "With the Fermi level less than 0.24 eV above the valence-band top its energy is below zero, so it would form until it had pushed the Fermi level back.", "At a charge of +3, where it isn't stable, the last carriers may be the band's own, which only so small a cell holds near the defect. The size correction reaches 1.7 eV in the first supercell, so the energy at a charge of +3 is less sure.", "The chemical potentials rest on energies at 0 K in r²SCAN, by our DFT code, of the elements, the host and any competing phases, each relaxed within its symmetry and searched for lower magnetic states in small cells. Those phases were picked from lists of known and predicted crystals by earlier calculations and learned potentials' estimates, so one may have been missed. Unmeasured cells that seem to be only the host with a little of the guest weren't counted.", "Only the nearest neighbours are listed, so longer bonds may be left out."], "on HSE06": ["Our DFT code then relaxed the perfect cell and eight of the defect's structures in HSE06, on the same lattice. The perfect cell's atoms hardly moved. The valence-band top and the gap of 2.27 eV are HSE06's by our DFT code for the crystal's own cell, whose atoms were relaxed likewise, but on a k-mesh and with its symmetry kept. That hardly changed the gap.", "At each structure's end our DFT code searched for a lower electronic state, with the net spin free. The atoms were held in that search, so it can miss a state that is lower only once they have moved. For the states that count it found none more than 0.03 eV lower.", "With r²SCAN, VASP also relaxed the states that are stable or nearly so in a larger supercell, of 96 atoms whose images lie 13.9 Å apart, and corrected them likewise. That changed their energies by +0.01 eV at +2, +0.08 eV at +1, +0.13 eV at 0 and 0.00 eV at −1. HSE06 wasn't run in that cell, and its energies at those charges are given the same changes. Any other charge takes the change of the nearest one that was repeated.", "As the Fermi level rises through the gap, the defect's charge goes from +2 to +1, then 0. (+2/+1) lies 1.55 eV above the valence-band top and 0.72 eV below the conduction-band bottom. (+1/0) lies 2.15 eV above the valence-band top and 0.11 eV below the conduction-band bottom. No negative state was found to be stable in the gap (though the crossing (0/−1) lies only 0.30 eV inside the conduction band).", "Counting from the valence-band top, the study from r²SCAN's energies, in the same gap, has (+2/+1) at 1.42 eV; (+1/0) at 1.96 eV.", "At a charge of +2, with five unpaired electrons and 83% of the atoms' spin on one Mn, it has 4 P at 2.43 Å and 4 Al at 2.93 Å. At a charge of +1, with four unpaired electrons and 89% of the atoms' spin on one Mn, it has 4 P at 2.43 Å, 4 Al at 2.89 to 2.92 Å and 1 In at 2.95 Å. At a charge of 0, with three unpaired electrons and 84% of the atoms' spin on one Mn, it has 4 P at 2.31 to 2.64 Å and 1 In at 2.57 Å.", "In HSE06 some of the charge is in a band at a charge of +5 and +4, so those are left out.", "The defect's own relaxation in HSE06 gained 0.02 eV at +3, 0.01 eV at +2, 0.01 eV at +1, 0.03 eV at 0 and 0.03 eV at −1.", "At a charge of +1 the defect can capture a hole from the valence-band top, which frees 1.55 eV. The atoms then move, by 1.1 amu^½ Å in mass-weighted distance, and give 0.13 eV to phonons, so the emission peaks at 1.42 eV. Of that relaxation, 0.06 eV is the correction for the cell's size, mostly for the ions' polarisation beyond it. The motion and its forces are only those within the cell. They relax too little within the cell for the phonons' energy to be told from noise, but by a classical estimate the band is 0.19 eV wide at half its height at 300 K. As it came, that energy is 35 meV, for a Huang–Rhys factor of 3.7, which is only for information. The two states' parabolas cross 3.9 eV up, which is the classical barrier to capture without light. Any error in HSE06's gap passes into these energies. This isn't the light of a transition within Mn's own d or f shells, which wasn't calculated. With so little relaxation the barrier can't be told from noise either. This hybrid's light, as it's calculated here, wasn't checked against measurement.", "Where Mn has a partly filled d or f shell, its levels are less sure, since its starting structures and spins come from semilocal functionals, and a hybrid too can misplace such a shell.", "Only the nearest neighbours are listed, so longer bonds may be left out."], "on DD-RSH-CAM": ["Our DFT code then relaxed the perfect cell and nine of the defect's structures in DD-RSH-CAM, on the same lattice. The perfect cell's atoms moved by up to 0.01 Å, which gained 0.00 eV, and the defect's structures were given the same moves beforehand. The valence-band top and the gap of 2.38 eV are DD-RSH-CAM's by our DFT code for the crystal's own cell, whose atoms were relaxed likewise, but on a k-mesh and with its symmetry kept. That hardly changed the gap. DD-RSH-CAM's share of exact exchange falls from 100% at short range to 12% at long range, which is the inverse of the crystal's electronic permittivity, and is half way between at 0.4 Å.", "At each structure's end our DFT code searched for a lower electronic state, with the net spin free. The atoms were held in that search, so it can miss a state that is lower only once they have moved. At a charge of −1 it found a state 0.10 eV lower, with a net moment of 4.0 μB, which isn't counted, since a carrier is in a band or a wide orbital there, which gains too much by exchange with itself in so small a cell.", "At a charge of −1 the defect was also relaxed from the structure and spin that it has in HSE06, which gave no clearly lower state that it holds tightly.", "With r²SCAN, VASP also relaxed the states that are stable or nearly so in a larger supercell, of 96 atoms whose images lie 13.9 Å apart, and corrected them likewise. That changed their energies by +0.01 eV at +2, +0.08 eV at +1, +0.13 eV at 0 and 0.00 eV at −1. DD-RSH-CAM wasn't run in that cell, and its energies at those charges are given the same changes. Any other charge takes the change of the nearest one that was repeated.", "Its levels in DD-RSH-CAM aren't settled, since at a charge of +1 a carrier has a wide orbital, which in so small a cell gains up to 0.2 eV too much by exchange with itself.", "Counting from the valence-band top, the study from r²SCAN's energies, in HSE06's gap of 2.3 eV, has (+2/+1) at 1.42 eV; (+1/0) at 1.96 eV. That puts (+2/+1) 0.84 eV and (+1/0) 0.31 eV below HSE06's conduction-band bottom.", "These further numbers aren't settled. By DD-RSH-CAM's own states, at +5, +4, +3, +2, +1, 0 and −1, (+2/+1) lies 0.56 eV below the conduction-band bottom. The energy of so spread an electron depends on the cell. At its one k-point, the perfect crystal's lowest empty level lies 0.29 eV above the conduction-band bottom, and the electron gains up to 0.21 eV by exchange with itself."]}, "run_times": ["HSE06 single point, with a search for lower states, in our DFT code, 2 runs (48 to 49 atoms): 249 to 266 s each on 8 vCPUs (Intel Xeon).", "HSE06 relaxation, with a search for lower states, in our DFT code, 10 runs (48 to 49 atoms): 144 to 887 s each on 8 vCPUs (Intel Xeon).", "HSE06 band edges of the host in our DFT code, 2 runs (4 atoms): 5 to 6 s each on 16 vCPUs (AMD EPYC).", "HSE06 relaxation of the host's own cell in our DFT code (4 atoms): 10 s on 8 vCPUs (Intel Xeon).", "DD-RSH-CAM single point, with a search for lower states, in our DFT code (48 atoms): 265 s on 8 vCPUs (Intel Xeon).", "DD-RSH-CAM relaxation, with a search for lower states, in our DFT code, 10 runs (48 to 49 atoms): 183 to 2,867 s each on 8 vCPUs (AMD EPYC, Intel Xeon).", "DD-RSH-CAM band edges of the host in our DFT code, 2 runs (4 atoms): 6 to 7 s each on 16 vCPUs (AMD EPYC).", "DD-RSH-CAM relaxation of the host's own cell in our DFT code (4 atoms): 28 s on 8 vCPUs (Intel Xeon).", "HSE06 single point of a reference in our DFT code (29 atoms): 716 s on 8 vCPUs (AMD EPYC).", "r²SCAN single point, with a search for lower states, in our DFT code, 4 runs (48 to 49 atoms): 30 to 87 s each on 8 vCPUs (AMD EPYC, Intel Xeon).", "r²SCAN single point of a reference in our DFT code (29 atoms): 75 s on 8 vCPUs (AMD EPYC)."]}